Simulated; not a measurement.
{"formula": "LuFe2O4", "space_group": "P1", "property": "Bader charges", "method": {"name": "r²SCAN+U (U = 2.5 eV on Fe), with Bader's analysis of the density", "program": "our DFT code", "known_error": "In our tests on over 100 crystals, our DFT code's and VASP's mean charges of an element differed by 0.01 e in the median, and by about 0.3 e at most, in perchlorates, where our DFT code's match a calculation with all the electrons."}, "notes": ["Sites are numbered by element in the order of the structure's list, and are given only where an element's atoms differ by 0.05 e or more.", "A Bader charge is not an oxidation state: in a salt it's usually smaller, and in an alloy it also counts how the atoms share the space.", "Our own script averages the atoms' charges, and gives any maximum of the density on a bond between two like atoms of a non-metal or metalloid to those atoms.", "The remaining notes are on the crystal's structure and ground state.", "In our tests on oxides, the gap in r²SCAN with a U missed measured ones by 0.5 eV on average, and was about as often too wide as too narrow.", "r²SCAN+U can choose the wrong magnetic order, or give one to a crystal that really has none.", "With a U, an order of the d orbitals can distort a crystal far more than it really does."], "caution": "The crystal's structure or ground state is in some doubt; see the notes after the results.", "values": {"mean_charges_e": {"Lu": 2.21, "Fe": 1.65, "O": -1.38}, "charges_of_unlike_sites_e": {"Fe1": 1.85, "Fe2": 1.44, "Fe3": 1.85, "Fe4": 1.44, "Fe5": 1.47, "Fe6": 1.83, "Fe7": 1.85, "Fe8": 1.44, "Fe9": 1.85, "Fe10": 1.45, "Fe11": 1.47, "Fe12": 1.83, "O1": -1.41, "O2": -1.33, "O3": -1.34, "O4": -1.43, "O5": -1.41, "O6": -1.32, "O7": -1.34, "O8": -1.43, "O9": -1.43, "O10": -1.32, "O11": -1.36, "O12": -1.41, "O13": -1.4, "O14": -1.33, "O15": -1.35, "O16": -1.43, "O17": -1.4, "O18": -1.32, "O19": -1.35, "O20": -1.43, "O21": -1.43, "O22": -1.32, "O23": -1.36, "O24": -1.41}, "mean_basin_volumes_Å3": {"Lu": 11.9, "Fe": 9.8, "O": 13.7}}, "structure": {"cell": {"a": 5.938, "b": 5.94, "c": 17.034, "alpha": 92.83, "beta": 93.22, "gamma": 119.89}, "sites": [["Lu", "1a", 0, 0, 0], ["Lu", "1a", 0.1549, 0.8326, 0.4931], ["Lu", "1a", 0.3328, 0.6683, 0.9919], ["Lu", "1a", 0.4947, 0.4996, 0.5019], ["Lu", "1a", 0.662, 0.3351, 0.9952], ["Lu", "1a", 0.8269, 0.1671, 0.4913], ["Fe", "1a", 0.0536, 0.7228, 0.1743], ["Fe", "1a", 0.1136, 0.1131, 0.316], ["Fe", "1a", 0.2157, 0.558, 0.6732], ["Fe", "1a", 0.2724, 0.9417, 0.8173], ["Fe", "1a", 0.3874, 0.398, 0.172], ["Fe", "1a", 0.4375, 0.775, 0.317], ["Fe", "1a", 0.5481, 0.2208, 0.6733], ["Fe", "1a", 0.6109, 0.6142, 0.8157], ["Fe", "1a", 0.7217, 0.0589, 0.1734], ["Fe", "1a", 0.7643, 0.4401, 0.3166], ["Fe", "1a", 0.8843, 0.897, 0.6718], ["Fe", "1a", 0.9328, 0.271, 0.8169], ["O", "1a", 0.0206, 0.6807, 0.0584], ["O", "1a", 0.0366, 0.0371, 0.181], ["O", "1a", 0.1104, 0.7646, 0.2993], ["O", "1a", 0.1502, 0.1569, 0.4364], ["O", "1a", 0.1712, 0.519, 0.5579], ["O", "1a", 0.2419, 0.893, 0.6854], ["O", "1a", 0.2486, 0.5816, 0.7994], ["O", "1a", 0.3104, 0.9859, 0.9368], ["O", "1a", 0.3518, 0.3581, 0.0568], ["O", "1a", 0.3918, 0.7505, 0.1865], ["O", "1a", 0.4308, 0.4494, 0.2974], ["O", "1a", 0.4712, 0.8076, 0.4323], ["O", "1a", 0.5133, 0.1761, 0.558], ["O", "1a", 0.5295, 0.5339, 0.6791], ["O", "1a", 0.607, 0.2668, 0.8008], ["O", "1a", 0.6539, 0.6557, 0.9366], ["O", "1a", 0.6794, 0.0191, 0.0583], ["O", "1a", 0.7462, 0.3932, 0.1848], ["O", "1a", 0.7551, 0.0851, 0.3001], ["O", "1a", 0.7997, 0.4825, 0.4364], ["O", "1a", 0.849, 0.8588, 0.5567], ["O", "1a", 0.885, 0.2498, 0.6863], ["O", "1a", 0.9263, 0.9459, 0.7959], ["O", "1a", 0.9749, 0.3088, 0.9322]], "relaxed_in": "r²SCAN+U (U = 2.5 eV on Fe)", "starting_structure": "a calculated one from the Materials Project"}, "ground_state": {"method": "r²SCAN+U", "program": "our DFT code", "energy_above_hull_meV_per_atom": 20, "magnetic_order": "ferrimagnetic"}, "notes_on_the_results": {"notes": ["The remaining notes are on the crystal's structure and ground state.", "The crystal's relaxation began in space group C2/m with 42 atoms in the primitive cell, and didn't keep that symmetry.", "The lowest calculated mixture of competing phases rests on the fitted energy of Fe, with which that metal's compounds are usually off by 0.1 eV for each of its atoms, and seldom by over 0.3. Alloys and other metal-rich compounds of Fe are left out in r²SCAN+U, and one of them might lower the mixture.", "Against the structure on which the magnetic orders were first compared, the lowest one's relaxation strains the crystal by up to 1.6% and shifts atoms by up to 0.16 Å."]}, "run_times": {"this_property": ["Our DFT code, r²SCAN+U single point with Bader charges (42 atoms, 112 k-points, spin-polarised): 42 min on 16 vCPUs (Intel Xeon)."]}}